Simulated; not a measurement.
{"formula": "Sr5Zn2Ga", "space_group": "I4/mcm", "property": "magnetic moments under pressure", "method": {"name": "r²SCAN, from cells of slightly less and more volume with the shape and atoms relaxed, at 0 K", "program": "dft", "known_error": "In our tests of r²SCAN on three strongly magnetic metals, the net moment's fall with pressure was within 12% of the measured one in two of them, but three times too small in YFe₂, and in 29 crystals whose d ln m/d ln V was 1 or more, another meta-GGA found no magnetic order in half, and typically differed by a factor of two in the rest."}, "notes": ["The remaining notes are on the crystal's structure and ground state.", "r²SCAN can give a metal moments that are too large, or that the real one lacks, and can choose the wrong order."], "caution": "The crystal's structure or ground state is in some doubt; see the notes after the results.", "structure": {"cell": {"a": 8.158, "c": 17.078}, "sites": [["Sr", "4c", 0, 0, 0], ["Sr", "16l", 0.1819, 0.6819, 0.1488], ["Zn", "8h", 0.3954, 0.8954, 0], ["Ga", "4a", 0, 0, 0.25]], "relaxed_in": "r²SCAN", "starting_structure": "a calculated one from the Alexandria database"}, "values": {"log_moment_slope_with_log_volume": 1.01, "hydrostatic_bulk_modulus_GPa": 23.8}, "ground_state": {"method": "r²SCAN", "program": "dft", "energy_above_hull_meV_per_atom": 6, "magnetic_order": "ferromagnetic", "kind_of_order_is_decided_in_this_method": false}, "notes_on_the_results": {"notes": ["With 2% less and more volume (steps of 0.02 in ln V), and the shape and atoms relaxed, in the same magnetic order, the pressure changes by +0.49 and −0.46 GPa, which is a bulk modulus of 23.8 GPa. Each 1% of volume changes a by 0.32% and c by 0.36%.", "The integral of the spin density's size, which is 0.11 μB per atom, changes by −2.03% when squeezed and by +2.03% when stretched, so d ln m/d ln V is 1.01. The net moment changes by +0.001 and −0.001 μB per formula unit.", "The remaining notes are on the crystal's structure and ground state.", "The magnetic order is undecided, since no order with opposed spins was tried."]}, "run_times": {"this_property": ["r²SCAN relaxation in a fixed cell, 5 runs (16 atoms, 144 k-points, spin-polarised): from 21 s (1 step) to 2.6 min (2 steps) on 16 vCPUs, summing to 4.8 min."]}}